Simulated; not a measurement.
{"formula": "HfMnRuRh", "space_group": "F-43m", "property": "relaxed structure and formation energy", "method": {"name": "r²SCAN", "program": "dft", "known_error": "On magnetic metals in our tests, it missed measured formation enthalpies by 0.08 eV per atom and volumes by 2% on average. Its competing phases and elements may have used any of our builds. Put on one zero, their energies agreed within 0.13 meV per atom in nine of ten, but about one magnetic run in fifty ended in another state."}, "notes": ["A learned potential took the relaxation's first steps, and DFT finished it. No distortion of lower symmetry was looked for, except any that an order of spins or orbitals brings, so the crystal may be unstable against one.", "The values with spin–orbit coupling rest on a further run, with no atom moved and the spins started along c. All the others leave it out.", "The hull is built from a list of measured and predicted phases of these elements, in the same method. Most of those were relaxed by a learned potential and then loosely by DFT, which in a few left the potential's cell as it was.", "In our tests the cohesive energies of 22 transition metals missed by 0.4 eV per atom on average, and a compound carries its elements' errors in proportion.", "The states at the Fermi level are averaged over about 0.1 eV.", "Our list of phases has no other structure of this formula, so none was compared.", "r²SCAN can give a metal moments that are too large, or that the real one lacks, and can choose the wrong order."], "caution": "Some of these results are doubtful; see the notes after them.", "values": {"formation_energy_eV_per_atom": -0.629, "energy_above_hull_meV_per_atom": 49, "cohesive_energy_eV_per_atom": 5.96, "band_gap_eV": 0.0, "states_at_fermi_level_per_eV_per_atom": 0.54, "unenhanced_sommerfeld_coefficient_mJ_per_K2_per_mol_of_atoms": 1.27, "density_g_per_cm3": 11.71, "volume_Å3_per_atom": 15.51, "magnetic_order": "antiferromagnetic", "kind_of_order_is_decided_in_this_method": true, "net_moment_μB_per_formula_unit": 0.0, "formation_energy_with_spin_orbit_eV_per_atom": -0.631, "band_gap_with_spin_orbit_eV": 0.0, "states_at_fermi_level_with_spin_orbit_per_eV_per_atom": 0.55, "dimensions_of_bonding": 3, "is_polar": false, "nearest_neighbours_Å": {"Hf–Rh": 2.72, "Hf–Ru": 2.72, "Mn–Ru": 2.72}, "neighbours": {"Hf": "4 Ru at 2.72 Å, 4 Rh at 2.72 Å and 6 Mn at 3.14 Å", "Mn": "4 Ru at 2.72 Å, 4 Rh at 2.72 Å and 6 Hf at 3.14 Å", "Ru": "4 Mn at 2.72 Å, 4 Hf at 2.72 Å and 6 Rh at 3.14 Å", "Rh": "4 Hf at 2.72 Å, 4 Mn at 2.72 Å and 6 Ru at 3.14 Å"}, "lowest_mixture_of_other_formulas": [{"formula": "HfMn2Rh3", "space_group": "P-3m1", "share_of_atoms": 0.5, "formation_energy_eV_per_atom": -0.739, "structure_is_from": "our own calculations"}, {"formula": "HfRu", "space_group": "Pm-3m", "share_of_atoms": 0.333, "formation_energy_eV_per_atom": -0.864, "structure_is_from": "the Materials Project"}, {"formula": "MnRu", "space_group": "Pm-3m", "share_of_atoms": 0.167, "formation_energy_eV_per_atom": -0.122, "structure_is_by_analogy": true}], "energy_above_that_mixture_meV_per_atom": 49}, "structure": {"cell": {"a": 6.284}, "sites": [["Hf", "4a", 0, 0, 0], ["Mn", "4b", 0.5, 0.5, 0.5], ["Ru", "4c", 0.25, 0.25, 0.25], ["Rh", "4d", 0.75, 0.75, 0.75]], "relaxed_in": "r²SCAN", "before_relaxation": {"source": "a calculated one from the Alexandria database", "space_group": "F-43m", "cell": {"a": 6.299}, "sites": [["Hf", "4a", 0, 0, 0], ["Mn", "4b", 0.5, 0.5, 0.5], ["Ru", "4c", 0.25, 0.25, 0.25], ["Rh", "4d", 0.75, 0.75, 0.75]]}}, "notes_on_the_results": {"notes": ["The formation energy is relative to hcp Hf, antiferromagnetic δ-Mn (lower in r²SCAN than its usual form), hcp Ru and fcc Rh.", "In its magnetic order, a distortion shifts atoms by up to 0.02 Å, which is averaged out in the structure that is given."]}, "run_times": {"relaxation_and_ground_state": ["The learned potential PET-OMat, first guess at the structure, which DFT may not use (4 atoms): 9 s on 4 vCPUs (AMD EPYC).", "r²SCAN single point, 6 runs (spin-polarised): from 10 s (4 atoms, 5×5×5 k-mesh) to 54 s (8 atoms, 512 k-points, light settings) on 4 vCPUs (Intel Xeon), summing to 2.5 min.", "r²SCAN single point, 5 runs (spin-polarised): from 10 s (16 atoms, 256 k-points, light settings) to 1.7 min (16 atoms, 1,024 k-points) on 16 vCPUs, summing to 2.8 min.", "r²SCAN relaxation (4 atoms, 9×9×9 k-mesh, spin-polarised, 5 steps): 25 s on 4 vCPUs (Intel Xeon).", "r²SCAN relaxation, 5 runs (spin-polarised): from 10 s (8 atoms, 338 k-points, 5 steps) to 40 s (8 atoms, 2,048 k-points, 4 steps) on 16 vCPUs, summing to 94 s.", "r²SCAN single point with band energies (16 atoms, 1,024 k-points, bands at 111 k-points, spin-polarised): 72 s on 16 vCPUs (AMD EPYC).", "r²SCAN single point with density of states (16 atoms, 100 k-points, 800-point k-mesh for the density of states, spin-polarised): 17 s on 16 vCPUs (AMD EPYC).", "r²SCAN+SOC single point with density of states (16 atoms, 100 k-points, 800-point k-mesh for the density of states): 3.4 min on 16 vCPUs (Intel Xeon).", "Together these used 2.7 vCPU-hours."]}}